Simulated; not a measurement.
{"formula": "BaSnS3", "space_group": "Cmcm", "property": "refractive index and optical absorption", "method": {"name": "r²SCAN+rVV10 by independent particles, moved to HSE06's gap, without excitons, local fields, phonons or spin–orbit coupling", "program": "dft", "known_error": "In our tests on 54 crystals with direct gaps over 1.2 eV, it missed the refractive index measured below the gap by 3% on average, while Abbe numbers were about a quarter too high, and absorption near the edge was often only half the measured."}, "caution": "Some of these results are doubtful; see the notes after them.", "values": {"refractive_index_at_long_wavelengths": 2.71, "electronic_permittivity": 7.37, "refractive_index_at_589_nm": 2.91, "refractive_index_at_589_nm_by_polarisation": {"along a": 2.96, "along b": 2.83, "along c": 2.95}, "birefringence_at_long_wavelengths": 0.06, "birefringence_at_589_nm": 0.133, "abbe_number": null, "onset_of_direct_absorption_at_1_per_μm_eV": 1.25, "onset_above_band_gap_eV": 0.4, "onset_of_direct_absorption_at_10_per_μm_eV": 2.5, "direct_absorption_at_589_nm_per_μm": 3.6, "efficiency_of_an_ideal_solar_cell_0.5_μm_thick_by_direct_absorption_percent": 20.9}, "structure": {"cell": {"a": 3.867, "b": 12.964, "c": 9.737}, "sites": [["Ba", "4c", 0, 0.2484, 0.25], ["Sn", "4a", 0, 0, 0], ["S", "4c", 0, 0.9379, 0.25], ["S", "8f", 0, 0.368, 0.539]], "relaxed_in": "r²SCAN+rVV10", "starting_structure": "a calculated one from the Alexandria database"}, "ground_state": {"method": "r²SCAN+rVV10", "program": "dft", "energy_above_hull_meV_per_atom": 80, "magnetic_order": "none"}, "notes_on_the_results": {"notes": ["Every transition is moved up by 0.49 eV, which makes the least direct gap 0.85 eV, as in HSE06. That is also its band gap.", "The transition across r²SCAN+rVV10's least direct gap, at Γ, is weak: its Kane energy 2|p|²/m is 0.28 eV, as a mean over polarisations (0.83 along a, 0.00 along b and 0.00 along c). The first transition at that point whose mean Kane energy is 1 eV or more lies 0.67 eV higher.", "Direct absorption that is under 1 per μm, but can still matter in a thick piece, begins at the least direct gap of 0.85 eV.", "Some polarisation reaches 1 per μm at 0.87 eV, and each has done so by 1.51 eV. But they don't all reach it at once until 2.16 eV. By axis, it is first reached at 0.87 eV along a, 1.50 eV along b and 1.22 eV along c.", "Up to 8 eV, the mean ε₂, smoothed by 0.1 eV, has peaks of 4.9 at 4.2 eV and 12 at 6.1 eV.", "Light of 589 nm lies above the direct gap, so the index there is the real part of a complex one, which we haven't tested and which can change fast with the wavelength. The mean index rises by 0.2612 from 656 to 486 nm, for an Abbe number of 7.3, which doesn't count, since the crystal absorbs at or near those wavelengths.", "Sunlight (AM1.5G) offers 52.4 mA/cm² above the band gap of 0.85 eV, of which a film 500 nm thick on a mirror, with no reflection at its front, absorbs 41.0. With only the radiative loss of a perfect absorber with that gap, a film's efficiency would be 20.9%. That is as uncertain as the absorption near the edge.", "The shift exceeds the gap that it corrects, so the strength of the absorption near the edge is uncertain.", "The onsets share the error of HSE06's gap. In our tests on 27 semiconductors to which it gave under 1 eV, HSE06 missed the measured gap by 0.2 eV on average.", "The remaining notes are on the crystal's structure and ground state.", "The crystal lies 80 meV per atom above another structure of this formula, one from the Materials Project in space group Pnma.", "In r²SCAN+rVV10, a gap as narrow as this crystal's is often half the real one, or less."]}, "run_times": {"this_property": ["HSE06 single point with band energies (10 atoms, 81 k-points, bands at 3 k-points): 24 s on 16 vCPUs (Intel Xeon).", "r²SCAN+rVV10 single point with independent-particle optics (10 atoms, 144 k-points, 98 bands, k·p interpolation between the k-points): 96 s on 4 vCPUs (Intel Xeon).", "r²SCAN+rVV10 single point with independent-particle optics (10 atoms, 144 k-points, 1 k-point for the optics, 24 empty bands): 41 s on 4 vCPUs (Intel Xeon).", "Together these used 16 vCPU-minutes."]}}